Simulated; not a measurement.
{"formula": "ZrCoGa2", "space_group": "I4mm", "property": "electric field gradients and quadrupole couplings", "method": {"name": "r²SCAN", "program": "dft", "known_error": "In our tests on 74 crystals, none a known magnet or with a U, 83 quadrupole couplings lay typically 10% from the measured ones, but small ones can be far off, and in four salts with nearly degenerate d orbitals Fe's Mössbauer splittings were mostly 1.6 to 3 times too large."}, "notes": ["The gradients are for atoms at rest. Vzz is the tensor's principal value of largest size. A coupling is the size of eQVzz/h, for the isotope's tabulated quadrupole moment Q (Stone, IAEA, INDC(NDS)-0833, 2021). A site's number counts its element's sites in the structure's order.", "The gradients are those of the magnetic state, whose order, uneven filling of the orbitals or slight distortion can give a site a gradient or an asymmetry that the structure's symmetry forbids. Where it makes a site's atoms differ, the largest is given. An NQR line leaves out the hyperfine field of that order, which would split it."], "caution": "Some of these results are doubtful; see the notes after them.", "structure": {"cell": {"a": 12.24, "c": 8.085}, "sites": [["Zr", "2a", 0, 0, 0], ["Zr", "2a", 0, 0, 0.4609], ["Zr", "8c", 0.201, 0.201, 0.5817], ["Zr", "8d", 0.2811, 0, 0.0691], ["Co", "4b", 0, 0.5, 0.3404], ["Co", "8c", 0.1626, 0.1626, 0.9253], ["Co", "8d", 0.2165, 0, 0.4317], ["Ga", "8c", 0.1329, 0.1329, 0.2378], ["Ga", "8d", 0.1619, 0, 0.7438], ["Ga", "8d", 0.3836, 0, 0.5928], ["Ga", "16e", 0.1391, 0.3521, 0.3329]], "relaxed_in": "r²SCAN", "starting_structure": "a calculated one from the Materials Project"}, "values": {"sites": {"Zr1": {"Vzz_1e21_V_per_m2": 7.8, "asymmetry": 0.0, "isotope": "91Zr", "quadrupole_coupling_size_MHz": 33.2, "highest_NQR_line_MHz": 9.96}, "Zr2": {"Vzz_1e21_V_per_m2": 10.2, "asymmetry": 0.0, "isotope": "91Zr", "quadrupole_coupling_size_MHz": 43.3, "highest_NQR_line_MHz": 13.0}, "Zr3": {"Vzz_1e21_V_per_m2": -4.7, "asymmetry": 0.52, "isotope": "91Zr", "quadrupole_coupling_size_MHz": 20.0, "highest_NQR_line_MHz": 5.72}, "Zr4": {"Vzz_1e21_V_per_m2": 3.59, "asymmetry": 0.96, "isotope": "91Zr", "quadrupole_coupling_size_MHz": 15.3, "highest_NQR_line_MHz": 4.07}, "Co1": {"Vzz_1e21_V_per_m2": 0.33, "asymmetry": 0.19, "isotope": "59Co", "quadrupole_coupling_size_MHz": 3.36, "highest_NQR_line_MHz": 0.718}, "Co2": {"Vzz_1e21_V_per_m2": 1.82, "asymmetry": 0.56, "isotope": "59Co", "quadrupole_coupling_size_MHz": 18.5, "highest_NQR_line_MHz": 3.84}, "Co3": {"Vzz_1e21_V_per_m2": -2.12, "asymmetry": 0.38, "isotope": "59Co", "quadrupole_coupling_size_MHz": 21.5, "highest_NQR_line_MHz": 4.54}, "Ga1": {"Vzz_1e21_V_per_m2": 8.25, "asymmetry": 0.88, "Vzz_axis": "at 88° to its shortest bond (to Co)", "isotope": "69Ga", "quadrupole_coupling_size_MHz": 34.1, "highest_NQR_line_MHz": 19.1}, "Ga2": {"Vzz_1e21_V_per_m2": 10.5, "asymmetry": 0.31, "Vzz_axis": "at right angles to c", "isotope": "69Ga", "quadrupole_coupling_size_MHz": 43.5, "highest_NQR_line_MHz": 22.1}, "Ga3": {"Vzz_1e21_V_per_m2": -5.15, "asymmetry": 0.06, "Vzz_axis": "towards a neighbouring Co", "isotope": "69Ga", "quadrupole_coupling_size_MHz": 21.3, "highest_NQR_line_MHz": 10.7}, "Ga4": {"Vzz_1e21_V_per_m2": -5.02, "asymmetry": 0.34, "Vzz_axis": "at 54° to its shortest bond (to Co)", "isotope": "69Ga", "quadrupole_coupling_size_MHz": 20.7, "highest_NQR_line_MHz": 10.6}}}, "ground_state": {"method": "r²SCAN", "program": "dft", "energy_above_hull_meV_per_atom": 0, "magnetic_order": "antiferromagnetic", "kind_of_order_is_decided_in_this_method": false}, "notes_on_the_results": {"notes": ["By Löwdin's projections, Ga1's p orbital along the axis of Vzz holds 0.73 electrons, and the two across it 0.88 each on average; Ga2's p orbital along the axis of Vzz holds 0.64 electrons, and the two across it 0.88 each on average; Ga3's p orbital along the axis of Vzz holds 0.81 electrons, and the two across it 0.74 each on average. These counts move charge from anions to cations, so they compare only between sites with like neighbours, and to about 0.03 electron. In our tests such counts followed large changes of a gradient, but not always those of about 10%.", "At Zr1, Zr2, Zr3, Zr4, Co1, Co2 and Co3, a coarser mesh of k-points may change the gradient by up to a quarter, or by 0.04 × 10²¹ V/m² where it is small.", "Where the asymmetry is near 1, Vzz's sign and axis say little.", "The remaining notes are on the crystal's structure and ground state.", "The magnetic order is undecided, since the lowest states are too close to rank with confidence. DFT often gives a metal weak moments that the real one lacks, so this one's may not be real."]}, "run_times": {"this_property": ["r²SCAN single point with electric field gradients (40 atoms, 180 k-points, spin-polarised): 19 min on 16 vCPUs (AMD EPYC).", "r²SCAN single point with electric field gradients (40 atoms, 96 k-points, spin-polarised): 7.8 min on 32 vCPUs (AMD EPYC).", "r²SCAN single point (40 atoms, 160 k-points, spin-polarised): 21 min on 16 vCPUs (AMD EPYC).", "Together these used 15 vCPU-hours."]}}